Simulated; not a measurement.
{"formula": "KNaTl2Cl4", "space_group": "P2/m", "property": "spin–orbit splittings at the band edges", "method": {"name": "r²SCAN with spin–orbit coupling", "program": "dft", "known_error": "In our tests on 11 semiconductors with no atom heavier than tellurium, r²SCAN's split-off energies were typically 5% under the measured ones (in Carrier and Wei, arXiv:cond-mat/0403409), while its gaps are usually too narrow, and its spin splittings have had only one test against measurement (Sakano et al., arXiv:1205.3005)."}, "notes": ["The bands, and so the gap, were made self-consistent with spin–orbit coupling, with no atom moved.", "The crystal has an inversion, which with time reversal keeps every level twofold, so no band's spins are split.", "Coordinates of k are in the reciprocal axes of the conventional cell.", "The remaining notes are on the crystal's structure and ground state.", "Without spin–orbit coupling, the gap in r²SCAN+rVV10 of a halide of Tl or Pb is typically about 10% too narrow.", "With spin–orbit coupling a gap in r²SCAN+rVV10 is usually too narrow, so it needn't be nearer the real one than the gap without."], "values": {"r²SCAN_gap_without_the_coupling_eV": 3.44, "r²SCAN_gap_with_the_coupling_eV": 3.23, "valence_top_at": "zone-boundary point k = (0, 0, 0.5)", "conduction_bottom_at": "zone-boundary point k = (0.5, 0.5, −0.5)", "valence_spin_splitting_meV": 0, "valence_spin_splitting_coefficient_α_eV_Å": 0, "conduction_spin_splitting_meV": 0, "conduction_spin_splitting_coefficient_α_eV_Å": 0}, "structure": {"cell": {"a": 7.424, "b": 4.278, "c": 7.708, "beta": 108.59}, "sites": [["K", "1a", 0, 0, 0], ["Na", "1e", 0.5, 0.5, 0], ["Tl", "1f", 0, 0.5, 0.5], ["Tl", "1g", 0.5, 0, 0.5], ["Cl", "2m", 0.2721, 0, 0.7788], ["Cl", "2n", 0.2577, 0.5, 0.2278]], "relaxed_in": "r²SCAN+rVV10", "starting_structure": "a calculated one from the Alexandria database"}, "ground_state": {"method": "r²SCAN+rVV10", "program": "dft", "energy_above_hull_meV_per_atom": 41, "magnetic_order": "none"}, "notes_on_the_results": {"notes": ["Without the coupling, neither edge is a threefold level that lies clear of the other bands, so no split-off energy is given."]}, "run_times": {"this_property": ["r²SCAN single point, 2 runs (8 atoms): 7 s (48 k-points) and 13 s (168 k-points) on 4 vCPUs (Intel Xeon).", "r²SCAN single point with band energies, 3 runs (8 atoms, 48 k-points): from 5 s (bands at 10 k-points) to 19 s (bands at 110 k-points) on 4 vCPUs, summing to 35 s.", "r²SCAN+SOC single point with band energies (8 atoms, 48 k-points, with a search for the band edges over many further k-points): 9 s on 16 vCPUs (AMD EPYC).", "Together these used 6.1 vCPU-minutes."]}}